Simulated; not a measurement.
{"formula": "La4PdSe2S", "space_group": "P2/m", "property": "electric field gradients and quadrupole couplings", "method": {"name": "r²SCAN+rVV10", "program": "dft", "known_error": "In our tests on 74 crystals, 83 quadrupole couplings of various elements lay typically 10% from the measured ones, and within 25% four times in five, though small ones can be far off."}, "notes": ["The gradients are for atoms at rest. Vzz is the tensor's principal value of largest size. A coupling is the size of eQVzz/h, for the isotope's tabulated quadrupole moment Q (Stone, IAEA, INDC(NDS)-0833, 2021). A site's number counts its element's sites in the structure's order."], "caution": "Some of these results are doubtful; see the notes after them.", "structure": {"cell": {"a": 7.433, "b": 4.192, "c": 7.486, "beta": 109.7}, "sites": [["La", "2m", 0.2611, 0, 0.7563], ["La", "2n", 0.2437, 0.5, 0.2369], ["Pd", "1a", 0, 0, 0], ["Se", "1f", 0, 0.5, 0.5], ["Se", "1g", 0.5, 0, 0.5], ["S", "1e", 0.5, 0.5, 0]], "relaxed_in": "r²SCAN+rVV10", "starting_structure": "a calculated one from the Alexandria database"}, "values": {"sites": {"La1": {"Vzz_1e21_V_per_m2": -2.86, "asymmetry": 0.41, "Vzz_axis": "along its bonds to Pd and Se", "isotope": "139La", "quadrupole_coupling_size_MHz": 14.3, "highest_NQR_line_MHz": 3.0}, "La2": {"Vzz_1e21_V_per_m2": 1.63, "asymmetry": 0.62, "Vzz_axis": "along b", "isotope": "139La", "quadrupole_coupling_size_MHz": 8.1, "highest_NQR_line_MHz": 1.66}, "Pd": {"Vzz_1e21_V_per_m2": null}, "Se1": {"Vzz_1e21_V_per_m2": 1.23, "asymmetry": 0.14}, "Se2": {"Vzz_1e21_V_per_m2": -0.88, "asymmetry": 0.11}, "S": {"Vzz_1e21_V_per_m2": 0.72, "asymmetry": 0.45, "isotope": "33S", "quadrupole_coupling_size_MHz": 1.21, "highest_NQR_line_MHz": 0.623}}}, "ground_state": {"method": "r²SCAN+rVV10", "program": "dft", "energy_above_hull_meV_per_atom": 53, "magnetic_order": "none"}, "notes_on_the_results": {"notes": ["In 10²¹ V/m², Vzz comes out as −12.1 (asymmetry 0.29) at Pd. That isn't given as a value, since it's what is left of large parts that cancel, on which our codes have disagreed.", "At Se1, Se2 and S, a coarser mesh of k-points may change the gradient by up to a quarter, or by 0.04 × 10²¹ V/m² where it is small."]}, "run_times": {"this_property": ["r²SCAN+rVV10 single point with electric field gradients, 2 runs (8 atoms): 23 s (864 k-points) and 32 s (1,760 k-points) on 16 vCPUs (AMD EPYC)."]}}